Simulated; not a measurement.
{"formula": "C4H2Cl2N4O2", "space_group": "C2/c", "property": "point defect", "of": {"defect": "H vacancy", "site": ["H", "8f", 0.0979, 0.0745, 0.0115]}, "method": {"name": "r²SCAN+rVV10 supercell at one k-point, searched from several starting structures in PBEsol, corrected for its size, and set against HSE06's band edges", "program": "VASP 6.6.1, with our DFT code for the band edges and the permittivity, and pydefect 0.10.1 for the correction"}, "notes": ["The remaining notes are on the crystal's structure and ground state.", "In a crystal of molecules, the gap in r²SCAN+rVV10 was typically 35 to 45% narrower than by G₀W₀ in our tests."], "caution": "Some of these results are doubtful; see the notes after them.", "structure": {"cell": {"a": 17.511, "b": 6.495, "c": 13.884, "beta": 115.71}, "sites": [["C", "8f", 0.1128, 0.4314, 0.1173], ["C", "8f", 0.1426, 0.3839, 0.6735], ["C", "8f", 0.1639, 0.3381, 0.0718], ["C", "8f", 0.2523, 0.3869, 0.6317], ["H", "8f", 0.0979, 0.0745, 0.0115], ["H", "8f", 0.1874, 0.1211, 0.9858], ["O", "8f", 0.0212, 0.4501, 0.3926], ["O", "8f", 0.022, 0.1569, 0.0758], ["N", "8f", 0.0335, 0.3415, 0.1002], ["N", "8f", 0.148, 0.1618, 0.0195], ["N", "8f", 0.2132, 0.2932, 0.6827], ["N", "8f", 0.2334, 0.4405, 0.0784], ["Cl", "8f", 0.0934, 0.2628, 0.7404], ["Cl", "8f", 0.1593, 0.238, 0.3646]], "relaxed_in": "r²SCAN+rVV10", "starting_structure": "a measured one from the Crystallography Open Database"}, "values": {"host_band_gap_eV": 3.5, "stable_charges": [1, 0, -1], "transition_levels": [{"charges": "+1/0", "above_valence_band_eV": 1.94, "below_conduction_band_eV": 1.56}, {"charges": "0/-1", "above_valence_band_eV": 2.07, "below_conduction_band_eV": 1.43}], "formation_energy_with_fermi_level_at_valence_band_top_eV": {"+1": 0.13, "0": 2.06, "-1": 4.13}, "formation_energy_with_fermi_level_in_mid_gap_eV": 1.88, "growth_for_these_energies": {"chemical_potentials_from_elements_at_0_K_eV": {"H": -0.96}, "in_equilibrium_with": ["the phases into which the crystal would decompose, in its place", "elemental C", "solid C₂Cl₆ from the Materials Project", "solid NH₄Cl from the Materials Project"]}, "unpaired_electrons": {"+1": 0, "0": 1, "-1": 0}, "capture_of_a_carrier": {"charge_before": 0, "captures": "hole", "zero_phonon_line_eV": 1.94, "relaxation_energy_eV": 2.39, "mean_phonon_energy_meV": null, "huang_rhys_factor": null, "classical_barrier_to_nonradiative_capture_eV": null, "emission_peak_if_radiative_eV": null, "emission_width_at_300_K_eV": null}}, "ground_state": {"method": "r²SCAN+rVV10", "program": "our DFT code", "energy_above_hull_meV_per_atom": 369, "magnetic_order": "none"}, "notes_on_the_results": {"notes": ["Charges from +1 to −3 were calculated, in a supercell of 112 atoms whose images lie 9.3 Å apart. There, at one mean-value k-point, away from Γ, VASP relaxed ten defect structures with PBEsol, and then, with r²SCAN+rVV10, the best at each charge that the defect held. A relaxation stops, often at its first step in the second functional, once it is predicted to gain under 4 meV more in the first or 8 meV in the second, and that gain is counted. One that runs out of steps may have up to 50 meV left. The size correction (after Kumagai and Oba) uses a static permittivity of 2.9 to 4.5 by axis. Of two sites it is on the one that is lowest at a charge of −1, by 0.00 eV in PBEsol. Its other charges were started only there, and on another site its levels may differ.", "Aligned by the mean electrostatic potential, HSE06's valence-band top lies 0.41 eV below r²SCAN+rVV10's, and its conduction-band bottom 0.43 eV above r²SCAN+rVV10's, whose gap is 2.67 eV with the supercell's settings. Unless it is said below, a deep level stays put while those edges move, so its depth changes by that edge's shift.", "At a charge of −1, its nearest N (at first 1.01 Å away) moves about 0.15 Å inwards. At a charge of 0, with one unpaired electron and 41% of the atoms' spin on one N, its nearest N (at first 1.01 Å away) moves about 0.05 Å inwards. At a charge of +1, one O atom nearby moves 1.7 Å, into the empty site, and then has 2 N at 1.37 to 1.47 Å, while one other O atom moves 1.4 Å towards the site, and 4 atoms have between them formed 1 H–N bond of 1.04 Å and 1 N–O bond of 1.37 Å.", "By these energies the crystal can't form from Cl₂, H₂, N₂ and O₂ at 1000 K and 1 bar (−1.20 eV for Cl, −0.71 eV for H, −1.03 eV for N and −1.10 eV for O), so, of the growths that its competing phases allow, the one that needs the least of those gases is taken, whether or not it is the best. These energies put the crystal 357 meV per atom above its competing phases of other formulas, so it is taken as level with them, which narrows the chemical potentials' range or fixes them.", "At a charge of 0 the defect can capture a hole from the valence-band top, which frees 1.94 eV. The atoms then rearrange, by 12.5 amu^½ Å in mass-weighted distance, and give 2.39 eV to phonons, which is more than that, so it gives off no light. An atom moves by 1.5 Å or more, so that distance is too long if a like site lies nearer. By the forces that set off that motion, the phonons' mean energy is 22 meV, and so the Huang–Rhys factor is 110. The two states' parabolas cross 0.02 eV up, which is the classical barrier to capture without light. Any error in HSE06's gap passes into these energies. One pair of parabolas doesn't describe so long a move, so the phonons' energy, the Huang–Rhys factor and the barrier can't be trusted. In our tests in GaN, this method's emission peaks were 0.15 to 0.9 eV too low.", "No growth is in equilibrium with so unstable a crystal. Its own atoms' chemical potentials are on average 0.36 eV higher than those that are used, and one element's may be many times that, which would shift the formation energies, but not the levels.", "The charge 0 is stable by only 0.06 eV, which is within this method's error, so it may not be stable at all. Only the nearest neighbours are listed, so longer bonds may be left out. HSE06 often makes so wide a gap too narrow, by a few tenths of an eV or, in the widest, by over 2 eV, so levels may lie further from one edge or both than is given, and one just inside the true gap may be missed. The edges' error also passes into the formation energies of charged states, and of those with a shallow or localised carrier.", "The remaining notes are on the crystal's structure and ground state.", "Its volume ends 7% smaller than in the measured structure from which it began. The calculation leaves out thermal and zero-point expansion."], "on_the_method": {"known_error": "This sort of defect wasn't checked systematically, but donors' levels deeper than 0.1 eV were 0.4 eV from measured ones on average, and anion vacancies' 0.6 eV; formation energies were 0.5 eV off for Schottky and Frenkel pairs, nearly all in halides, and a like calculation of neutral oxygen vacancies was 0.8 eV off."}}, "run_times": {"this_property": ["Our DFT code, r²SCAN single point, 2 runs (56 atoms): 17 s (24 k-points) and 31 s (72 k-points) on 16 vCPUs (Intel Xeon).", "Our DFT code, r²SCAN single point with band energies, 4 runs (56 atoms): from 8 s (24 k-points, bands at 10 k-points) to 28 s (24 k-points, bands at 52 k-points) on 16 vCPUs, summing to 70 s.", "Our DFT code, HSE06 single point with band energies (56 atoms, 16 k-points, bands at 2 k-points): 7.0 min on 32 vCPUs (AMD EPYC).", "Our DFT code, r²SCAN DFPT Γ-point phonons, permittivity and Born charges with their ground state (56 atoms, 24 k-points, further k-points of its own for the field's response): 4.6 min on 16 vCPUs (Intel Xeon).", "pydefect, finite-size charge corrections, 12 runs: 1 to 4 s each on 4 vCPUs, summing to 28 s.", "Its runs, timed or not, include those on the perfect crystal, and any on an element, but not those behind its hull of competing phases."]}}